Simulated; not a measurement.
{"formula": "Y3PdAg2In3", "space_group": "P-62m", "property": "plasma frequency and Fermi velocity", "method": {"name": "r²SCAN", "program": "The DFT code and BoltzTraP2 26.3.1", "known_error": "In our tests on 28 metals, its plasma frequencies missed the measured ones by 13% in the median and were mostly too high, most of all in the magnets Fe and FeSn, at 1.7 and 2.6 times the measured."}, "notes": ["BoltzTraP2 interpolated the bands from 108 irreducible k-points. The sums over the Fermi surface are at 300 K, without spin–orbit coupling. The plasma frequency is Drude's, unscreened. All electrons are taken to have one mean free path λ, which isn't calculated. Correlations that make electrons heavier are left out."], "structure": {"cell": {"a": 7.719, "c": 3.957}, "sites": [["Y", "3f", 0.4024, 0, 0], ["Pd", "1a", 0, 0, 0], ["Ag", "2d", "1/3", "2/3", 0.5], ["In", "3g", 0.7454, 0, 0.5]], "relaxed_in": "r²SCAN", "starting_structure": "a calculated one from the Open Quantum Materials Database"}, "values": {"plasma_frequency_eV": 3.73, "rms_fermi_velocity_1e5_m_per_s": 4.97, "resistivity_times_mean_free_path_1e-16_ohm_m2": 18.5, "lowest_plasma_frequency_eV": 2.75, "highest_plasma_frequency_eV": 5.14, "resistivity_times_mean_free_path_along_best_axis_1e-16_ohm_m2": 9.49, "resistivity_times_mean_free_path_along_worst_axis_1e-16_ohm_m2": 35.2}, "ground_state": {"method": "r²SCAN", "program": "dft", "energy_above_hull_meV_per_atom": 2, "magnetic_order": "none"}, "notes_on_the_results": {"notes": ["The plasma frequency is 2.75 eV in the ab plane and 5.14 along c, with a root mean square of 3.73. On their own k-mesh, these sums have 0.49 states per eV and atom at the Fermi level.", "The resistivity times λ is 35.2 × 10⁻¹⁶ Ω m² in the ab plane and 9.49 along c, with a harmonic mean of 18.5."]}, "run_times": {"this_property": ["r²SCAN single point with band energies (9 atoms, 250 k-points, bands at 49 k-points): 24 s on 4 vCPUs (AMD EPYC).", "r²SCAN single point with band energies, 2 runs (9 atoms, 250 k-points): 11 s (bands at 108 k-points) and 20 s (bands at 320 k-points) on 16 vCPUs (AMD EPYC).", "BoltzTraP2, band interpolation and Boltzmann transport, 2 runs (9 atoms, 6 bands): 6 s (108 irreducible k-points) and 7 s (49 irreducible k-points) on 4 vCPUs (AMD EPYC).", "Together these used 11 vCPU-minutes."]}}